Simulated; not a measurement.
{"formula": "BaO", "space_group": "Fm-3m", "property": "the optical frequencies, with the atoms that move in each", "method": {"name": "lattice dynamics at Γ, starting from the crystal as relaxed in PBE0", "program": "our DFT code", "run_in": "PBE0", "as_run": ["Our DFT code calculated the vibrations at Γ by perturbation theory in PBE0, for the relaxed crystal."], "in_general": "The harmonic frequencies at the zone centre of the primitive cell are calculated in the ground state's own method and magnetic order, for a metal or an insulator. They leave out the longitudinal shift, anharmonicity and the rest of the zone, so they can't show that a crystal is stable. Against 15 or more crystals' measurements, r²SCAN's and HSE06's highest frequency was typically 2 or 3% off, more if soft. Our DFT code gives the force constants, or VASP the forces on displaced atoms, from which our own scripts take them. The scripts impose the crystal's symmetry and the acoustic sum rule, and find the modes."}, "notes": ["Our DFT code calculated the vibrations at Γ by perturbation theory in PBE0, for the relaxed crystal."], "values": {"lowest_optical_vibration_at_Γ_in_cm⁻¹": 100, "highest_vibration_at_Γ_without_the_longitudinal_shift_in_cm⁻¹": 100}, "structure": {"cell": {"a": 5.531}, "sites": [["Ba", "4a", 0, 0, 0], ["O", "4b", 0.5, 0.5, 0.5]], "relaxed_in": "PBE0", "starting_structure": "a measured one from the Crystallography Open Database"}, "notes_on_the_results": {"notes": ["Optical vibrations at Γ in cm⁻¹: 100 (×3). Its kinetic energy is 90% O and 10% Ba. In a polar crystal these are the transverse frequencies.", "Each element's frequency in cm⁻¹, if one of its atoms moved in every primitive cell, all in step, with the other atoms held, as a root mean square over sites and directions: Ba 32 and O 95. That leaves out the forces between an atom and its own copies, the nearest 3.9 Å away, so an atom that moved alone could be far faster. The root mean square of all the frequencies at Γ, with the three acoustic ones as zero, is 71 cm⁻¹."]}, "run_times": {"this_calculation": ["Our DFT code, PBE0 DFPT Γ-point phonons with their ground state (2 atoms, 7×7×7 k-mesh): 54 s on 16 vCPUs (Intel Xeon)."]}}